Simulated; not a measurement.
{"formula": "DyMo6Se8", "space_group": "R-3", "property": "Bader charges", "method": {"name": "r²SCAN, with Bader's analysis of the density", "program": "our DFT code", "known_error": "In our tests on ten compounds of lanthanides with 4f in the core, our DFT code's charge on the lanthanide was 0.03 to 0.08 e higher than VASP's, and no other element's differed by more."}, "notes": ["Sites are numbered by element in the order of the structure's list, and are given only where an element's atoms differ by 0.05 e or more.", "A Bader charge is not an oxidation state: in a salt it's usually smaller, and in an alloy it also counts how the atoms share the space.", "Our own script averages the atoms' charges, and gives any maximum of the density on a bond between two like atoms of a non-metal or metalloid to those atoms.", "Electrons between the atoms, as in an electride, count as an atom's unless the density has a maximum there.", "The remaining notes are on the crystal's structure and ground state.", "Dy is calculated as trivalent, with its 4f electrons held in the core, so their moment and levels are left out. Its PAW file is pslibrary's, regenerated with an added f projector that was set by agreement with VASP."], "values": {"mean_charges_e": {"Dy": 1.93, "Mo": 0.82, "Se": -0.85}, "charges_of_unlike_sites_e": {"Se1": -0.82, "Se2": -0.87}, "mean_basin_volumes_Å3": {"Dy": 17.3, "Mo": 14.2, "Se": 25.7}}, "structure": {"cell": {"a": 9.503, "c": 11.818}, "sites": [["Dy", "3a", 0, 0, 0], ["Mo", "18f", 0.0175, 0.1695, 0.4063], ["Se", "6c", 0, 0, 0.2369], ["Se", "18f", 0.0057, 0.6267, 0.7485]], "relaxed_in": "r²SCAN", "starting_structure": "a calculated one from the Materials Project"}, "ground_state": {"method": "r²SCAN", "program": "our DFT code", "energy_above_hull_meV_per_atom": 14, "magnetic_order_without_4f_moments": "none"}, "notes_on_the_results": {"notes": ["The remaining notes are on the crystal's structure and ground state.", "The ground state's Fermi level lies about 0.2 eV below a gap of about 1.0 eV, with 1 hole between them for every 15 atoms."]}, "run_times": {"this_property": ["Our DFT code, r²SCAN single point with Bader charges (15 atoms, 320 k-points): 21 s on 16 vCPUs (AMD EPYC)."]}}